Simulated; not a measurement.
{"property": "core-level binding energies and their shifts (XPS)", "surface": "hydroxylated monoclinic ZrO₂(-111), with 4.5 bridging OH per nm²", "species": "What this step leaves on the surface.", "step": "β-hydride elimination, on hydroxylated monoclinic ZrO₂(-111), with 4.5 bridging OH per nm²: first ZrCp(NMe₂)₃ binds at O–H and loses NMe₂ as HNMe₂; and in this step the grafted group's NMe₂ gives a hydrogen to the central atom and leaves", "equation": "O–Zr(C₅H₅)(NMe₂)₂* → O–ZrH(C₅H₅)(NMe₂)* + MeN=CH₂", "notation": "A star marks what is bound to the surface. The atoms before a grafted atom count the surface's hydrogens that its ligands have taken, and it may be bonded to more. Cp is cyclopentadienyl and NMe₂ is dimethylamido.", "molecules": ["ZrCp(NMe₂)₃, (cyclopentadienyl)tris(dimethylamido)zirconium"], "structure_from": "r²SCAN+rVV10 in our DFT code relaxed it, after a search with a learned potential. In that functional the step's energy is +1.84 eV, where a negative one is downhill. That doesn't show that the step occurs, and the product may have lower forms.", "series": ["Core levels after a step on several surfaces: first ZrCp(NMe₂)₃ binds at X–H and loses NMe₂ as HNMe₂; and in this step the grafted group's NMe₂ gives a hydrogen to the central atom and leaves, changing the surface", "Core levels after a step on hydroxylated monoclinic ZrO₂(-111), with 4.5 bridging OH per nm²: first a precursor of Zr binds at O–H and loses NMe₂ as HNMe₂; and in this step the grafted group's NMe₂ gives a hydrogen to the central atom and leaves, changing the rest of the precursor"], "slab": "The slab was cut from the bulk crystal, with 3 trilayers, of which the lowest is held. Water was split on it, at places that were sought with the learned potential PET-MAD and ranked in r²SCAN+rVV10. Its back has the same ending, which is held too. Here its cell has 78 O, 37 Zr, 23 H, 7 C and N in all, on 1.33 nm², which makes 0.75 of the added species per nm². Every OH bridges two Zr, whereas half of those on the like face of HfO₂ are terminal, so the two differ in their sites as well as their cation.", "definition": "A binding energy is the energy that takes one electron out of that atom's core shell, with the other electrons relaxed and the nuclei held, as in the main line of an X-ray photoelectron spectrum (XPS). It counts from the clean face's vacuum level, with the substrate's own lines held where they are on the clean face, as spectra are aligned in practice. A measured spectrum counts from the sample's Fermi level, and so lies several eV lower, so it's the distances between the lines here, the substrate's included, that compare with one. A shift is this line less the other, so that a positive one is a higher binding energy. Its initial-state part is the change in the depth of the shell's Kohn–Sham level without a hole, and its final-state part is the rest, which is negative where the hole is better screened. Satellites, multiplets and vibrations are left out.", "method": "Plane-wave PAW DFT in VASP 6.6.1, in r²SCAN, HSE06 and PBEsol, all on that one structure, with a cutoff of 450 eV, real-space projectors, Gaussian smearing of 0.05 eV, the Γ point, and the Coulomb kernel cut off across the vacuum. The PAW files are O, Zr_sv, H, C and N_GW. Each energy is the difference of two self-consistent total energies, with and without the hole (ΔSCF). The hole is spherical and has no spin, and the rest of the core is frozen. The runs have no spin. The electron leaves the slab. Our own classical correction turns the thin slab, with a hole in every cell, into a thick solid with one hole. It treats the hole as a charge in a layered dielectric (after Komsa and Pasquarello, Phys. Rev. Lett. 110, 095505, 2013), whose permittivity is the slab's own answer to a field in r²SCAN. With a hole the bands' fillings are held, with few or no empty bands, so VASP's warnings of too few bands and of their order are expected. The energy is minimised until a step gains under 3 meV, or for at most 16 steps (twice, if those still gain over 30), in PBEsol from the ground state's orbitals, and then in each other functional from the last one's. That aims at the state which grows out of the ground state, though where the hole pulls an empty level down, electrons can drift into it. Charges are Bader's, from critic2, and count the hole's own. They're only a rough guide to a shift, since a hole makes its atom's basin swell, and the border between two atoms of one element moves easily. So a species' gain of Bader electrons overstates what the hole draws from the slab, most of all where its atom is bonded to the surface. A bond here is a distance within about 0.4 Å of the sum of two covalent radii.", "scale": "The calculation gives only differences, so each functional is made to match one measured line of each element, which no shift depends on: Zr 3d5/2 at 178.8 eV from the Fermi level in zirconium (as given by the X-Ray Data Booklet), with HSE06 made to match r²SCAN on ZrCl4 gas instead; N 1s at 405.52 eV in NH3 gas (as given by Jana and Herbert, 2023); C 1s at 290.84 eV in CH4 gas (as given by Wang and Chong, 2025); O 1s at 539.9 eV in H2O gas (as given by Ozaki et al., 2016). ", "known_errors": "Our lab check was on OH, water and small molecules on oxides, half of them on TiO₂. r²SCAN missed 14 measured shifts between two lines of one element in one sample by 0.30 eV on average, or 11% of their mean size (HSE06 by 0.31 eV and PBEsol by 0.29 eV), and by 1.1 at most, and had the right sign in 14 of the 14 of 0.2 eV or more. It missed 4 distances between lines of unlike elements by 0.34 eV on average, or 0.16% (HSE06 by 0.26 eV and PBEsol by 0.53 eV), and by 0.5 at most. That met our own marks. It had no case like this one, with such a species on this sort of substrate, so these values' errors may be larger. A transition metal's own line in a compound is less sure: r²SCAN missed 6 measured shifts of Ti, Cr, Fe and Co between gases by 0.45 eV on average, or 18% (HSE06 by 0.30 eV). The scale of Zr is set in a metallic crystal, and carries over to other materials less well. On such scales r²SCAN's binding energies of gases were off from measurements by -0.1 to +0.1 eV for Sn, -1.2 to -0.3 eV for Ti, -1.1 to -0.3 eV for Cr, +0.3 to +0.4 eV for Fe and +0.2 to +0.9 eV for Co (at most 0.3%), and no other element was tested. A distance between such a line and another element's has that error too, and shifts between like compounds should be surer. On the molecules by which we chose the PAW files, r²SCAN's shifts differed on average from those of all-electron PySCF, whose whole core relaxes, by 0.05 eV for Zr (2%; 4 molecules; 0.05 eV in the final-state part alone), 0.04 eV for N (1%; 8 molecules; 0.02 eV in the final-state part alone), 0.05 eV for C (1%; 10 molecules; 0.03 eV in the final-state part alone) and 0.03 eV for O (2%; 8 molecules; 0.05 eV in the final-state part alone). In tests on a few insulators and semiconductors, a line moved by 0.03 eV on average and 0.16 at most with the holes twice as far apart, at the same coverage (21 holes, in PBEsol); by 0.03 eV on average and 0.10 at most with a thicker slab (9 holes, in PBEsol); by 0.01 eV on average and 0.08 at most with a finer k-mesh (15 holes, in PBEsol); by 0.03 eV on average and 0.13 at most with a cutoff of 600 eV and exact projectors (9 holes, in r²SCAN). Between our thin slabs of one compound, the distance of the substrate's own lines from each other varies by up to about 0.4 eV (0.7 in SrTiO₃). No shift of a surface species from a free molecule was checked against measurements, and such a one also has the error of the face's vacuum level. The lines are for this coverage, and include the field of the species in the other cells. In three PBEsol tests outside metals, a quarter of the coverage moved a line by 0.14 to 0.37 eV, or 14 to 27% of the species' change to the vacuum level. A line also depends on its structure: bonds 0.02 Å shorter moved one molecule's Hf 4f by 0.22 eV.", "substrate": {"about": "Its own lines are of a hole on one atom near the clean slab's middle, which is only 5 Å under its outermost atoms, moved by their initial-state shifts to the mean of that element's atoms there.", "binding_energy_eV": {"Zr 3d5/2": {"r²SCAN": 186.1, "HSE06": 186.12, "PBEsol": 185.78}, "O 1s": {"r²SCAN": 534.66, "HSE06": 534.63, "PBEsol": 534.83}}, "standard_deviation_of_those_atoms'_levels_in_r²SCAN_eV": {"Zr": 0.05, "O": 0.22}, "electronic_permittivity_in_the_slab's_middle_in_r²SCAN": 4.9, "change_of_the_vacuum_level_from_the_clean_face's_in_r²SCAN_eV": -0.07}, "lines": [{"line": "Zr 3d5/2", "atom": "Zr1", "which_is": "Zr in C7H12NZr, bonded to H, N and 5 C, and to 2 O of the surface", "atoms_like_it_with_itself": 1, "bond_lengths_ang": {"H": [1.95], "N": [2.21], "C": [2.55, 2.56, 2.56, 2.57, 2.59], "surface O": [1.93, 2.14]}, "height_over_the_clean_face's_outermost_heavy_atom_ang": 1.1, "binding_energy_eV": {"r²SCAN": 185.42, "HSE06": 185.35, "PBEsol": 185.17}, "shifts": [{"from": "the substrate's own line", "eV": {"r²SCAN": -0.68, "HSE06": -0.77, "PBEsol": -0.61}, "initial-state_part_in_r²SCAN_eV": -0.52, "final-state_part_in_r²SCAN_eV": -0.16}, {"from": "free ZrCp(NMe2)3's Zr bonded to 3 N and 5 C", "eV": {"r²SCAN": -0.03, "HSE06": -0.05, "PBEsol": -0.02}, "initial-state_part_in_r²SCAN_eV": 0.85, "final-state_part_in_r²SCAN_eV": -0.88}], "in_r²SCAN": {"bader_charge_without_and_with_the_hole_e": [2.31, 2.2], "species'_gain_of_bader_electrons_with_the_hole": 0.43, "correction_for_the_hole's_images_already_included_eV": 2.7}}, {"line": "N 1s", "atom": "N2", "which_is": "N in C7H12NZr, bonded to 2 C and Zr, and to Zr of the surface", "atoms_like_it_with_itself": 1, "bond_lengths_ang": {"C": [1.46, 1.46], "Zr": [2.21], "surface Zr": [2.48]}, "height_over_the_clean_face's_outermost_heavy_atom_ang": 1.0, "binding_energy_eV": {"r²SCAN": 402.57, "HSE06": 402.65, "PBEsol": 402.75}, "shifts": [{"from": "free ZrCp(NMe2)3's N bonded to 2 C and Zr (the mean of 3 such atoms, at 402.79 eV in r²SCAN, which lie from 402.59 to 402.92)", "eV": {"r²SCAN": -0.22, "HSE06": -0.16, "PBEsol": -0.24}, "initial-state_part_in_r²SCAN_eV": 0.79, "final-state_part_in_r²SCAN_eV": -1.01}], "in_r²SCAN": {"bader_charge_without_and_with_the_hole_e": [-1.31, -1.22], "species'_gain_of_bader_electrons_with_the_hole": 0.22, "correction_for_the_hole's_images_already_included_eV": 2.64}}, {"line": "C 1s", "atom": "C3", "which_is": "C in C7H12NZr, bonded to 3 H and N", "atoms_like_it_with_itself": 2, "bond_lengths_ang": {"H": [1.09, 1.1, 1.1], "N": [1.46]}, "height_over_the_clean_face's_outermost_heavy_atom_ang": 1.7, "binding_energy_eV": {"r²SCAN": 290.07, "HSE06": 290.1, "PBEsol": 290.02}, "shifts": [{"from": "free ZrCp(NMe2)3's C bonded to 3 H and N", "eV": {"r²SCAN": -0.74, "HSE06": -0.71, "PBEsol": -0.78}, "initial-state_part_in_r²SCAN_eV": 0.37, "final-state_part_in_r²SCAN_eV": -1.11}], "in_r²SCAN": {"bader_charge_without_and_with_the_hole_e": [0.35, -0.76], "species'_gain_of_bader_electrons_with_the_hole": 0.15, "correction_for_the_hole's_images_already_included_eV": 2.7}}, {"line": "C 1s", "atom": "C4", "which_is": "C in C7H12NZr, bonded to H, 2 C and Zr", "atoms_like_it_with_itself": 5, "bond_lengths_ang": {"H": [1.08], "C": [1.41, 1.42], "Zr": [2.56]}, "height_over_the_clean_face's_outermost_heavy_atom_ang": 3.4, "binding_energy_eV": {"r²SCAN": 289.25, "HSE06": 289.37, "PBEsol": 289.33}, "shifts": [{"from": "free ZrCp(NMe2)3's C bonded to H, 2 C and Zr", "eV": {"r²SCAN": -0.58, "HSE06": -0.57, "PBEsol": -0.57}, "initial-state_part_in_r²SCAN_eV": 0.25, "final-state_part_in_r²SCAN_eV": -0.83}], "in_r²SCAN": {"bader_charge_without_and_with_the_hole_e": [-0.21, -1.28], "species'_gain_of_bader_electrons_with_the_hole": 0.21, "range_of_the_like_atoms'_initial-state_shifts_from_this_one_eV": [-0.1, 0.05], "correction_for_the_hole's_images_already_included_eV": 2.91}}, {"line": "Zr 3d5/2", "atom": "Zr5", "which_is": "surface Zr bonded to 6 O, and to N of the species", "atoms_like_it_with_itself": 1, "bond_lengths_ang": {"O": [2.08, 2.09, 2.09, 2.19, 2.19, 2.31], "species N": [2.48]}, "height_over_the_clean_face's_outermost_heavy_atom_ang": -1.5, "binding_energy_eV": {"r²SCAN": 186.03, "HSE06": 186.05, "PBEsol": 185.71}, "shifts": [{"from": "the substrate's own line", "eV": {"r²SCAN": -0.07, "HSE06": -0.07, "PBEsol": -0.07}, "initial-state_part_in_r²SCAN_eV": -0.06, "final-state_part_in_r²SCAN_eV": -0.01}], "in_r²SCAN": {"bader_charge_without_and_with_the_hole_e": [2.65, 2.68], "correction_for_the_hole's_images_already_included_eV": 2.39}}, {"line": "O 1s", "atom": "O6", "which_is": "surface O bonded to 3 Zr, and to Zr of the species", "atoms_like_it_with_itself": 1, "bond_lengths_ang": {"Zr": [2.19, 2.22, 2.35], "species Zr": [2.14]}, "height_over_the_clean_face's_outermost_heavy_atom_ang": -1.0, "binding_energy_eV": {"r²SCAN": 534.64, "HSE06": 534.66, "PBEsol": 534.82}, "shifts": [{"from": "the substrate's own line", "eV": {"r²SCAN": -0.02, "HSE06": 0.02, "PBEsol": -0.01}, "initial-state_part_in_r²SCAN_eV": 0.04, "final-state_part_in_r²SCAN_eV": -0.06}], "in_r²SCAN": {"bader_charge_without_and_with_the_hole_e": [-1.35, -0.84], "correction_for_the_hole's_images_already_included_eV": 2.47}}, {"line": "Zr 3d5/2", "atom": "Zr7", "which_is": "surface Zr bonded to H and 6 O", "atoms_like_it_with_itself": 1, "bond_lengths_ang": {"H": [2.03], "O": [2.05, 2.1, 2.17, 2.18, 2.22, 2.25]}, "height_over_the_clean_face's_outermost_heavy_atom_ang": -1.3, "binding_energy_eV": {"r²SCAN": 186.14, "HSE06": 186.16, "PBEsol": 185.8}, "shifts": [{"from": "the substrate's own line", "eV": {"r²SCAN": 0.03, "HSE06": 0.03, "PBEsol": 0.02}, "initial-state_part_in_r²SCAN_eV": 0.03, "final-state_part_in_r²SCAN_eV": 0.0}], "in_r²SCAN": {"bader_charge_without_and_with_the_hole_e": [2.61, 2.63], "correction_for_the_hole's_images_already_included_eV": 2.4}}, {"line": "O 1s", "atom": "O8", "which_is": "surface O bonded to Zr, and to Zr of the species", "atoms_like_it_with_itself": 1, "bond_lengths_ang": {"Zr": [2.04], "species Zr": [1.93]}, "hydrogen_bonds": ["accepted from O, 2.20 Å from the H"], "height_over_the_clean_face's_outermost_heavy_atom_ang": 0.4, "binding_energy_eV": {"r²SCAN": 534.27, "HSE06": 534.22, "PBEsol": 534.44}, "shifts": [{"from": "the substrate's own line", "eV": {"r²SCAN": -0.39, "HSE06": -0.42, "PBEsol": -0.39}, "initial-state_part_in_r²SCAN_eV": -0.3, "final-state_part_in_r²SCAN_eV": -0.09}], "in_r²SCAN": {"bader_charge_without_and_with_the_hole_e": [-1.23, -0.76], "correction_for_the_hole's_images_already_included_eV": 2.57}}], "agreement_of_the_functionals": {"shifts_whose_sign_they_agree_on": 5, "shifts_whose_sign_they_disagree_on": 0, "other_shifts_within_0.1_eV_of_zero_in_one_or_more": 4, "their_mean_span": "0.05 eV, or 16% of the shifts' mean size"}, "clean_face's_top_atoms'_binding_energies_in_r²SCAN_eV": ["O bonded to H and 2 Zr, 0.0 Å deep: 535.68", "O bonded to H and 2 Zr, 0.3 Å deep: 536.22", "Zr bonded to 7 O, 1.2 Å deep: 186.55", "O bonded to 3 Zr, 1.2 Å deep: 534.07", "Zr bonded to 6 O, 1.7 Å deep: 185.88", "O bonded to 4 Zr, 2.6 Å deep: 534.58", "Zr bonded to 7 O, 2.0 Å deep: 186.24", "O bonded to 3 Zr, 1.8 Å deep: 534.34", "O bonded to 3 Zr, 2.8 Å deep: 534.17"], "structure": {"about": "In Å, with z along the outward normal. The atoms with lines are numbered, and the rest of the species and the slab's nearest atoms follow.", "cell_ang": [[11.97, 0.0, 0.0], [-4.981, 11.115, 0.0], [0.0, 0.0, 25.0]], "atoms": ["Zr1 0.00 0.00 0.00", "N2 0.86 -2.03 -0.13", "C3 0.21 -3.15 0.55", "C4 0.90 0.73 2.29", "Zr5 0.88 -2.19 -2.60", "O6 0.48 -0.10 -2.08", "Zr7 1.38 1.91 -2.42", "O8 -1.77 -0.08 -0.77", "C -1.33 1.08 1.90", "C -0.06 1.70 1.90", "C 0.22 -0.47 2.53", "C -1.16 -0.26 2.28", "H -2.26 1.55 1.60", "H 0.15 2.73 1.64", "H 1.97 0.90 2.38", "H 0.67 -1.40 2.88", "H -1.94 -1.00 2.36", "C 2.24 -1.94 0.35", "H 2.30 -1.90 1.45", "H 2.84 -2.80 0.02", "H 2.72 -1.03 -0.05", "H 0.30 -3.06 1.64", "H -0.85 -3.20 0.29", "H 0.67 -4.11 0.26", "H 0.78 1.72 -0.50", "Zr -1.74 0.27 -2.78", "O 2.40 1.03 -3.97", "H 4.60 -1.53 -0.75", "O -0.41 -3.75 -2.12", "O 0.85 -2.56 -4.66", "O 2.86 -1.57 -2.82", "O 2.80 3.46 -2.34", "O 0.26 3.73 -2.04", "O -0.44 1.85 -3.62", "O 2.12 -3.97 -2.29", "H -2.78 -2.02 -1.01", "O 3.09 0.85 -1.42", "O -1.22 -1.67 -3.42", "O 5.01 -2.31 -1.13", "H -1.83 -5.28 -0.73", "O -3.71 -0.33 -2.69", "H 3.61 1.43 -0.86", "O -3.28 -2.75 -1.41", "H 2.81 -5.92 -0.87", "Zr 0.57 -5.63 -2.38", "O -2.80 2.11 -2.70", "O -1.37 -6.04 -1.11", "Zr 4.04 -3.37 -2.84", "Zr 1.54 5.23 -2.77"]}, "run_times": ["the ground state of a slab in VASP, in PBEsol and then r²SCAN and then HSE06, with its answer to a field (146 atoms): 4,320 s on 16 vCPUs (Intel Xeon).", "a core hole of a slab in VASP, in PBEsol and then r²SCAN and then HSE06, 8 runs (146 atoms): 2,046 to 3,630 s each on 16 vCPUs (AMD EPYC, Intel Xeon)."]}